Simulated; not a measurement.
{"formula": "RhSnSbO6", "space_group": "P4_2nm", "property": "refractive index and optical absorption", "method": {"name": "r²SCAN by independent particles, moved to HSE06's gap, without excitons, local fields, phonons or spin–orbit coupling", "program": "dft"}, "notes": ["If this gap lies between the filled and the empty d levels of Rh, excitations within that shell can absorb light far below it.", "The onsets share the error of HSE06's gap. In our tests on 13 compounds of Ru, Rh or Os without moments, to which it gave under 2.3 eV, HSE06's gap was always wider than the measured one, by 0.35 eV on average.", "The remaining notes are on the crystal's structure and ground state.", "In our tests on compounds of Rh, Ir, Pd, Pt or Au with oxygen or a halogen, the gap in r²SCAN was typically 30 to 50% narrower than HSE06's, which may itself be too wide."], "caution": "Some of these results are doubtful; see the notes after them.", "values": {"refractive_index_at_long_wavelengths": 2.16, "electronic_permittivity": 4.67, "refractive_index_at_589_nm": 2.23, "refractive_index_at_589_nm_by_polarisation": {"across c": 2.16, "along c": 2.37}, "birefringence_at_long_wavelengths": 0.183, "birefringence_at_589_nm": 0.205, "abbe_number": 22, "onset_of_direct_absorption_at_1_per_μm_eV": 3.5, "onset_above_band_gap_eV": 0.85, "onset_of_direct_absorption_at_10_per_μm_eV": 3.99, "direct_absorption_at_589_nm_per_μm": 0, "efficiency_of_an_ideal_solar_cell_0.5_μm_thick_by_direct_absorption_percent": 1.7}, "structure": {"cell": {"a": 4.673, "c": 9.451}, "sites": [["Rh", "2a", 0, 0, 0], ["Sn", "2a", 0, 0, 0.3331], ["Sb", "2a", 0, 0, 0.6657], ["O", "4c", 0.1891, 0.1891, 0.8299], ["O", "4c", 0.193, 0.193, 0.5037], ["O", "4c", 0.1972, 0.1972, 0.1659]], "relaxed_in": "r²SCAN", "starting_structure": "a calculated one from the Alexandria database"}, "ground_state": {"method": "r²SCAN", "program": "dft", "energy_above_hull_meV_per_atom": 2, "magnetic_order": "none"}, "notes_on_the_results": {"notes": ["The shift to HSE06's gap, of 1.47 eV, is probably set by d or f levels. It would then be false for the other transitions, and this spectrum far from the real one.", "Every transition is moved up by 1.47 eV, which makes the least direct gap 2.80 eV, as in HSE06. The band gap in HSE06 is 2.65 eV, and without phonons nothing is absorbed between the two.", "The transition across r²SCAN's least direct gap, at A, is forbidden or nearly so: its Kane energy 2|p|²/m is under 0.01 eV. The first transition at that point whose mean Kane energy is 1 eV or more lies 2.54 eV higher.", "Direct absorption that is under 1 per μm, but can still matter in a thick piece, begins at the least direct gap of 2.80 eV.", "Some polarisation reaches 1 per μm at 3.44 eV, and at 3.61 eV all of them do, a spread of 0.18 eV. By axis, it is first reached at 3.44 eV across c and 3.61 eV along c.", "Up to 10 eV, the mean ε₂, smoothed, has peaks of 2.6 at 4.3 eV and 6.4 at 7.6 eV.", "Sunlight (AM1.5G) offers 4.5 mA/cm² above the band gap of 2.65 eV, of which a film 500 nm thick on a mirror, with no reflection at its front, absorbs 0.8 by direct transitions. With only the radiative loss of a perfect absorber with that gap, a film's efficiency would be 1.7%. That is as uncertain as the absorption near the edge.", "The shift exceeds the gap that it corrects, so the strength of the absorption near the edge is uncertain. If p, d or f levels of Sb form a band edge, spin–orbit coupling mixes them, which can brighten a weak or forbidden transition, though not one that parity forbids, and can shrink the spread between polarisations."], "on_the_method": {"known_error": "In our test on pyrite, in which so large a shift was set by d levels, this method put the edge of absorption over 1 eV too high."}}, "run_times": {"this_property": ["HSE06 single point (18 atoms, 64 k-points): 26 s on 16 vCPUs (AMD EPYC).", "r²SCAN single point with independent-particle optics, 2 runs (18 atoms, 72 k-points): 21 s (1 k-point for the optics, 33 empty bands) and 5.9 min (58 empty bands) on 4 vCPUs (AMD EPYC).", "Together these used 32 vCPU-minutes."]}}